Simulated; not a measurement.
{"series": "Permittivity and gap: perovskite SrTiO₃ with 3 Ba for Sr in 4 formula units, in the lowest arrangement found, as a (hkl) film clamped to the lattice of SrRuO₃", "what_changes": "the film's plane", "about": "These values are gathered from the members' own records, and the series may have further members that aren't given here. A pair of members is compared in the methods that have both. The methods disagree on it if two put it in opposite orders, each by more than any stated margin, and it's otherwise too close to tell if one is within that margin. Signs are counted likewise. A percentage is null where the mean size is within the margin. Agreement between methods doesn't show that they're right.", "quantities": [{"quantity": "1000 over the static permittivity normal to the film", "methods_and_checks": ["DFT in VASP at 0 K, in small ordered cells, from structures that the learned potential PET-MAD proposed. Each functional has its own relaxations. A ferroelectric cell's permittivity is that of one frozen domain. So a dopant or strain that makes it more polar can lower it here, and yet raise it at room temperature, by bringing the Curie point nearer. No such permittivity has a check against measurements. Of the checks against measurements that bear on such cells, r²SCAN+rVV10 passed 2 and missed 4, as the members' records say. It missed the check of changes with doping and alloying. A doped cell is one arrangement in one shape of cell, either of which can decide the sign of a change. Undoped SrTiO₃ is slightly ferroelectric here in r²SCAN+rVV10 and PBEsol, but not in the LDA, so a change that undoes this can raise its permittivity. The real crystal isn't polar even when cold, because of its ions' quantum motion, which is left out here."], "members": [{"member": "(001)", "note": "By formal charges, its ions' shifts give a polarisation in µC/cm² of 23.6 in r²SCAN+rVV10, 23.7 in PBEsol and 19.6 in the LDA. Its own record lists a doubt.", "r²SCAN+rVV10": 38.2, "PBEsol": 34.2, "LDA": 26.9}, {"member": "(110)", "note": "By formal charges, its ions' shifts give a polarisation in µC/cm² of 19.1 in r²SCAN+rVV10, 19.3 in PBEsol and 14.1 in the LDA. Its own record lists a doubt.", "r²SCAN+rVV10": 21.6, "PBEsol": 19.5, "LDA": 11.2}, {"member": "(111)", "note": "By formal charges, its ions' shifts give a polarisation in µC/cm² of 17.6 in r²SCAN+rVV10, 17.6 in PBEsol and 10.4 in the LDA. Its own record lists a doubt.", "r²SCAN+rVV10": 15.7, "PBEsol": 13.9, "LDA": 4.8}], "agreement": {"margin": 0.4, "all methods": {"on_each_member's_sign": {"agree": 3, "disagree": 0}, "on_each_pair's_order": {"agree": 3, "disagree": 0}}, "PBEsol against r²SCAN+rVV10": {"on_each_member's_sign": {"agree": 3, "disagree": 0}, "on_each_pair's_order": {"agree": 3, "disagree": 0}, "mean_difference": -2.63, "mean_absolute_difference_as_percent_of_the_mean_size": 10.5, "mean_absolute_difference_in_changes_between_members_as_percent_of_their_mean_size": 9.8}, "LDA against r²SCAN+rVV10": {"on_each_member's_sign": {"agree": 3, "disagree": 0}, "on_each_pair's_order": {"agree": 3, "disagree": 0}, "mean_difference": -10.9, "mean_absolute_difference_as_percent_of_the_mean_size": 43.2, "mean_absolute_difference_in_changes_between_members_as_percent_of_their_mean_size": 4.0}}}, {"quantity": "1000 over the mean static permittivity", "methods_and_checks": ["DFT in VASP at 0 K, in small ordered cells, from structures that the learned potential PET-MAD proposed. Each functional has its own relaxations. A ferroelectric cell's permittivity is that of one frozen domain. So a dopant or strain that makes it more polar can lower it here, and yet raise it at room temperature, by bringing the Curie point nearer. No such permittivity has a check against measurements. Of the checks against measurements that bear on such cells, r²SCAN+rVV10 passed 2 and missed 4, as the members' records say. It missed the check of changes with doping and alloying. A doped cell is one arrangement in one shape of cell, either of which can decide the sign of a change. Undoped SrTiO₃ is slightly ferroelectric here in r²SCAN+rVV10 and PBEsol, but not in the LDA, so a change that undoes this can raise its permittivity. The real crystal isn't polar even when cold, because of its ions' quantum motion, which is left out here."], "members": [{"member": "(001)", "note": "By formal charges, its ions' shifts give a polarisation in µC/cm² of 23.6 in r²SCAN+rVV10, 23.7 in PBEsol and 19.6 in the LDA. Its own record lists a doubt.", "r²SCAN+rVV10": 6.3, "PBEsol": 5.6, "LDA": 9.1}, {"member": "(110)", "note": "By formal charges, its ions' shifts give a polarisation in µC/cm² of 19.1 in r²SCAN+rVV10, 19.3 in PBEsol and 14.1 in the LDA. Its own record lists a doubt.", "r²SCAN+rVV10": 8.6, "PBEsol": 8.1, "LDA": 8.2}, {"member": "(111)", "note": "By formal charges, its ions' shifts give a polarisation in µC/cm² of 17.6 in r²SCAN+rVV10, 17.6 in PBEsol and 10.4 in the LDA. Its own record lists a doubt.", "r²SCAN+rVV10": 11.5, "PBEsol": 10.4, "LDA": 4.4}], "agreement": {"margin": 0.3, "all methods": {"on_each_member's_sign": {"agree": 3, "disagree": 0}, "on_each_pair's_order": {"agree": 0, "disagree": 3}}, "PBEsol against r²SCAN+rVV10": {"on_each_member's_sign": {"agree": 3, "disagree": 0}, "on_each_pair's_order": {"agree": 3, "disagree": 0}, "mean_difference": -0.767, "mean_absolute_difference_as_percent_of_the_mean_size": 8.7, "mean_absolute_difference_in_changes_between_members_as_percent_of_their_mean_size": 11.5}, "LDA against r²SCAN+rVV10": {"on_each_member's_sign": {"agree": 3, "disagree": 0}, "on_each_pair's_order": {"agree": 0, "disagree": 3}, "mean_difference": -1.57, "mean_absolute_difference_as_percent_of_the_mean_size": 39.0, "mean_absolute_difference_in_changes_between_members_as_percent_of_their_mean_size": 190.4}}}, {"quantity": "the permittivity between fields of ±1 MV/cm normal to the film", "methods_and_checks": ["DFT in VASP at 0 K, in small ordered cells, from structures that the learned potential PET-MAD proposed. Each functional has its own relaxations. Of the checks against measurements that bear on such cells, r²SCAN+rVV10 passed none and missed 1, as the members' records say. A doped cell is one arrangement in one shape of cell, either of which can decide the sign of a change."], "members": [{"member": "(001)", "note": "Its own record lists a doubt.", "r²SCAN+rVV10": 26.2, "PBEsol": 29.3, "LDA": 37.3}, {"member": "(110)", "note": "The field switches it in the LDA. Its own record lists a doubt.", "r²SCAN+rVV10": 47.7, "PBEsol": 53.3, "LDA": 328.0}, {"member": "(111)", "note": "The field switches it in PBEsol and the LDA. Its own record lists a doubt.", "r²SCAN+rVV10": 72.3, "PBEsol": 378.0, "LDA": 312.0}], "agreement": {"margin": 2.2, "all methods": {"on_each_member's_sign": {"agree": 3, "disagree": 0}, "on_each_pair's_order": {"agree": 2, "disagree": 1}}, "PBEsol against r²SCAN+rVV10": {"on_each_member's_sign": {"agree": 3, "disagree": 0}, "on_each_pair's_order": {"agree": 3, "disagree": 0}, "mean_difference": 105.0, "mean_absolute_difference_as_percent_of_the_mean_size": 215.0, "mean_absolute_difference_in_changes_between_members_as_percent_of_their_mean_size": 656.4}, "LDA against r²SCAN+rVV10": {"on_each_member's_sign": {"agree": 3, "disagree": 0}, "on_each_pair's_order": {"agree": 2, "disagree": 1}, "mean_difference": 177.0, "mean_absolute_difference_as_percent_of_the_mean_size": 363.3, "mean_absolute_difference_in_changes_between_members_as_percent_of_their_mean_size": 583.9}}}, {"quantity": "the gap, in eV", "methods_and_checks": ["DFT in VASP at 0 K, in small ordered cells, from structures that the learned potential PET-MAD proposed. Each functional has its own relaxations, but for the hybrids and any G₀W₀, which are on the r²SCAN+rVV10 structures. Of the checks against measurements that bear on such cells, HSE06 passed 1 and missed none, as the members' records say. A doped cell is one arrangement in one shape of cell, either of which can decide the sign of a change."], "members": [{"member": "(001)", "note": "Its own record lists a doubt.", "r²SCAN+rVV10": 2.27, "PBEsol": 1.86, "LDA": 1.85, "HSE06": 3.39, "dielectric-dependent hybrid": 3.35}, {"member": "(110)", "note": "Its own record lists a doubt.", "r²SCAN+rVV10": 2.41, "PBEsol": 2.01, "LDA": 1.89, "HSE06": 3.52, "dielectric-dependent hybrid": 3.47}, {"member": "(111)", "note": "Its own record lists a doubt.", "r²SCAN+rVV10": 2.5, "PBEsol": 2.09, "LDA": 1.89, "HSE06": 3.6, "dielectric-dependent hybrid": 3.54}], "agreement": {"margin": 0.02, "all methods": {"on_each_member's_sign": {"agree": 3, "disagree": 0}, "on_each_pair's_order": {"agree": 2, "disagree": 0, "too_close_to_tell": 1}}, "PBEsol against r²SCAN+rVV10": {"on_each_member's_sign": {"agree": 3, "disagree": 0}, "on_each_pair's_order": {"agree": 3, "disagree": 0}, "mean_difference": -0.407, "mean_absolute_difference_as_percent_of_the_mean_size": 17.0, "mean_absolute_difference_in_changes_between_members_as_percent_of_their_mean_size": 4.3}, "LDA against r²SCAN+rVV10": {"on_each_member's_sign": {"agree": 3, "disagree": 0}, "on_each_pair's_order": {"agree": 2, "disagree": 0, "too_close_to_tell": 1}, "mean_difference": -0.517, "mean_absolute_difference_as_percent_of_the_mean_size": 21.6, "mean_absolute_difference_in_changes_between_members_as_percent_of_their_mean_size": 82.6}, "HSE06 against r²SCAN+rVV10": {"on_each_member's_sign": {"agree": 3, "disagree": 0}, "on_each_pair's_order": {"agree": 3, "disagree": 0}, "mean_difference": 1.11, "mean_absolute_difference_as_percent_of_the_mean_size": 46.4, "mean_absolute_difference_in_changes_between_members_as_percent_of_their_mean_size": 8.7}, "dielectric-dependent hybrid against r²SCAN+rVV10": {"on_each_member's_sign": {"agree": 3, "disagree": 0}, "on_each_pair's_order": {"agree": 3, "disagree": 0}, "mean_difference": 1.06, "mean_absolute_difference_as_percent_of_the_mean_size": 44.3, "mean_absolute_difference_in_changes_between_members_as_percent_of_their_mean_size": 17.4}}}]}